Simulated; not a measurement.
{"formula": "Ba5Ta4O15", "space_group": "P-3m1", "property": "band gap under pressure", "method": {"name": "r²SCAN, from cells of slightly less and more volume with the shape and atoms relaxed, at 0 K", "program": "dft", "known_error": "In our tests of r²SCAN on nine mostly stiff crystals without moments, the gap's dE/d ln V was on average 1.0 eV from the measured one and its dE/dP 7 meV per GPa, though a soft crystal's error per GPa can be many times that."}, "notes": ["The slopes leave out spin–orbit coupling, which can change them.", "The remaining notes are on the crystal's structure and ground state.", "In a wide-gap oxide of Ti, V, Nb, Ta, Mo or W, the gap in r²SCAN is typically 0 to 15% below the measured edge of absorption, by our tests.", "With spin–orbit coupling a gap in r²SCAN is usually too narrow, so it needn't be nearer the real one than the gap without."], "values": {"gap_slope_with_pressure_meV_per_GPa": -9.2, "gap_slope_with_log_volume_eV": 1.16, "least_direct_gap_slope_with_log_volume_eV": 1.34, "hydrostatic_bulk_modulus_GPa": 126}, "structure": {"cell": {"a": 5.8, "c": 11.849}, "sites": [["Ba", "1a", 0, 0, 0], ["Ba", "2d", "1/3", "2/3", 0.2114], ["Ba", "2d", "1/3", "2/3", 0.5679], ["Ta", "2c", 0, 0, 0.3137], ["Ta", "2d", "1/3", "2/3", 0.8962], ["O", "3e", 0.5, 0, 0], ["O", "6i", 0.1633, 0.8367, 0.3859], ["O", "6i", 0.1689, 0.8311, 0.8093]], "relaxed_in": "r²SCAN", "starting_structure": "a measured one from the Crystallography Open Database"}, "ground_state": {"method": "r²SCAN", "program": "dft", "energy_above_hull_meV_per_atom": 0, "band_gap_eV": 3.62, "band_gap_with_spin_orbit_eV": 3.51, "magnetic_order": "none"}, "notes_on_the_results": {"notes": ["With 2% less and more volume (steps of 0.02 in ln V), and the shape and atoms relaxed, the pressure changes by +2.64 and −2.41 GPa, which is a bulk modulus of 126 GPa. Each 1% of volume changes a by 0.28% and c by 0.44%.", "The r²SCAN gap changes by −26 meV when squeezed and by +20 meV when stretched, so dE/d ln V is 1.16 eV and dE/dP is −9.2 meV per GPa.", "The least direct gap changes by −30 meV when squeezed and by +24 meV when stretched, so its dE/d ln V is 1.34 eV and its dE/dP is −10.6 meV per GPa."]}, "run_times": {"this_property": ["r²SCAN relaxation in a fixed cell, 5 runs (24 atoms, 196 k-points): from 13 s (1 step) to 78 s (8 steps) on 16 vCPUs, summing to 3.0 min.", "r²SCAN single point with band energies, 3 runs (24 atoms, 36 k-points, bands at 43 k-points): 6 to 7 s each on 16 vCPUs (AMD EPYC), summing to 20 s.", "Together these used 53 vCPU-minutes."]}}